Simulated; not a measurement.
{"formula": "MgFe2O4", "space_group": "Imma", "property": "the optical frequencies, with the atoms that move in each", "method": {"name": "lattice dynamics at Γ, starting from the crystal as relaxed in r²SCAN+D4", "program": "our DFT code", "run_in": "r²SCAN+D4", "as_run": ["Our DFT code calculated the vibrations at Γ from displacements in r²SCAN+D4, for the relaxed crystal, in its magnetic order."], "in_general": "The harmonic frequencies at the zone centre of the primitive cell are calculated in the ground state's own method and magnetic order, for a metal or an insulator. They leave out the longitudinal shift, anharmonicity and the rest of the zone, so they can't show that a crystal is stable. Against 15 or more crystals' measurements, r²SCAN's and HSE06's highest frequency was typically 2 or 3% off, more if soft. Our DFT code gives the force constants, or VASP the forces on displaced atoms, from which our own scripts take them. The scripts impose the crystal's symmetry and the acoustic sum rule, and find the modes.", "caveats": ["The real crystal is a cubic spinel that is mostly inverse, with Mg and Fe mixed on the octahedral sites. This is an ordered model of the wholly inverse one, in Imma, whose a and b axes lie at 45° to the cube's."]}, "notes": ["Our DFT code calculated the vibrations at Γ from displacements in r²SCAN+D4, for the relaxed crystal, in its magnetic order."], "values": {"lowest_optical_vibration_at_Γ_in_cm⁻¹": 131, "highest_vibration_at_Γ_without_the_longitudinal_shift_in_cm⁻¹": 685}, "structure": {"cell": {"a": 5.878, "b": 5.911, "c": 8.308}, "sites": [["Mg", "4a", 0, 0, 0], ["Fe", "4c", 0.25, 0.25, 0.25], ["Fe", "4e", 0, 0.25, 0.6204], ["O", "8h", 0, 0.0124, 0.2492], ["O", "8i", 0.2413, 0.25, 0.0125]], "relaxed_in": "r²SCAN+D4", "starting_structure": "a guess, made by putting its elements into the structure of NiFe2O4 from the Materials Project"}, "notes_on_the_results": {"notes": ["Optical vibrations at Γ in cm⁻¹, each with the element that has the largest share of its kinetic energy: 131 (88% Fe), 144 (75% Fe), 186 (54% Mg), 186 (92% Fe), 210 (78% Fe), 216 (78% Fe), 216 (79% Fe), 221 (70% Fe), 235 (45% Fe), 276 (54% Mg), 276 (62% Fe), 298 (80% O), 308 (100% O), 322 (100% O), 322 (100% O), 340 (100% O), 345 (99% O), 377 (53% O), 380 (49% O), 393 (68% O), 405 (73% O), 406 (56% Mg), 409 (48% O), 425 (47% Fe), 439 (57% Mg), 475 (87% O), 475 (85% O), 482 (86% O), 488 (71% Mg), 492 (94% O), 502 (85% O), 532 (85% O), 539 (84% O), 556 (92% O), 557 (85% O), 571 (93% O), 602 (92% O), 675 (98% O), 685 (100% O). In a polar crystal these are the transverse frequencies.", "Each element's frequency in cm⁻¹, if one of its atoms moved in every primitive cell, all in step, with the other atoms held, as a root mean square over sites and directions: Mg 365, Fe 281 and O 453. The root mean square of all the frequencies at Γ, with the three acoustic ones as zero, is 398 cm⁻¹."]}, "run_times": {"this_calculation": ["Our DFT code, r²SCAN+D4 finite-difference Γ-point phonons with their ground state (14 atoms, 144 k-points, spin-polarised): 5.8 min on 16 vCPUs (AMD EPYC)."]}}